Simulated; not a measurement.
{"material": "amorphous Ca₀.₇Nb₀.₃O₁.₄₅ on InGaP₂", "family": "amorphous insulators on silicon, germanium and other cubic channels", "design": {"channel": "InGaP2", "host": "Ca", "guest": "Nb", "share": 0.3, "nitrogen": 0}, "what": "one periodic stack of amorphous Ca₀.₇Nb₀.₃O₁.₄₅ and InGaP₂(001), with two interfaces", "formula": "Ca38Ga24In24Nb16O90P40", "method": "A stack is periodic, with two abrupt interfaces on InGaP₂(001), and has no native oxide, interlayer, hydrogen or fixed charge. Both of the channel's faces end in Ga and In. The insulator has just enough extra anions to take the electrons of the faces' cut bonds. The channel is an unstrained, ordered cell of eight atoms, and not a random alloy. The insulator was melted and quenched between the faces by the learned potential PET-MAD, with every mass set to 25 u, under restraints that keep the channel whole, its back bonds free of anions, the anions apart and the film unpolarised. Then r²SCAN relaxed it for up to about eight steps at one k-point, with the channel's inner planes held, and lined up the two sides by the potentials at their atoms. The insulator's edges are medians over 6 cells of the glass alone, which PET-MAD quenched and r²SCAN relaxed. They are from PBE0 with 1/ε∞ of exact exchange, in one snapshot of PET-MAD's zero-point and 300 K vibrations. The channel's edges are HSE06's at r²SCAN's lattice, with the valence edge raised as spin–orbit coupling raises r²SCAN's. The code is our DFT code, but for the channel's lattice and spin–orbit shift and the glass's ε∞, which are VASP's.", "check_against_measurements": {"summary": "This method failed its check, against internal photoemission from one group on 12 channels and photoemission from seven groups on silicon. Between channels, a change in the insulator's conduction edge over the channel's valence edge was 0.68 eV off (root mean square), where 0.5 was allowed and predicting no change gives 0.70. A change of insulator was 0.69 eV off for electrons, against 0.64, and 0.87 for holes, against 0.92. Without silica, both were about twice as far off as predicting no change. Against internal photoemission, the conduction edges of insulators other than silica lay 0.5 eV too low on silicon, on average, and 0.5 eV too high on germanium. Barriers for holes were 0.7 eV too high on average, and Al₂O₃'s and HfO₂'s on silicon 0.9 to 2.3 eV too high. Nine of the alloy channels weren't compared, SiGe among them. The channel's gap, which the barrier for electrons subtracts, is unchecked, as are the density, the permittivity and the bonds.", "properties": {}}, "caveats": ["The potential feels no long-range field, and it sets where the ions near the interface end up, and so the interface's dipole. Melting eight pairs again in r²SCAN moved their mean barriers by up to 0.7 eV, and the standard errors leave that out.", "A stack has a gap if r²SCAN gives it over 0.3 eV at its one k-point. The others are averaged in, and the mean is unsound if they are the majority.", "By our own rule, a cell is partly crystallised if its cations' strongest Bragg peak is over half a perfect crystal's. Glassy ones have 0.15 to 0.4 of it, and some lie between.", "The hybrid's gaps of these glasses can miss those of real films by about 2 eV either way. Silica's is 9.9 eV against a measured 8.9 (Afanas'ev and Stesmans, 2000)."], "this_stack": {"electron_barrier_ev": 1.468, "hole_barrier_ev": 2.694, "r2scan_gap_at_one_k_point_ev": 2.119}, "mean_of_all_stacks": {"electron_barrier_ev": 1.477, "hole_barrier_ev": 2.686, "percent_with_a_gap": 100.0}, "partly_crystallised": false, "strongest_bragg_peak_of_the_cations": 0.302, "mean_atom_of_the_channel_faces": {"bonds_to_insulator_anions": 2.188, "bonds_to_insulator_cations": 0.062, "bonds_along_the_face": 0.0, "share_with_under_four_bonds": 0.0}, "largest_force_left_ev_angstrom": 0.088, "quench_ps": 14.1, "structure_from_learned_potential": {"lattice_angstrom": [[11.355, 0.0, 0.0], [0.0, 11.355, 0.0], [0.0, 0.0, 34.78]], "sites_fractional": [["Ga", 0.0092, 0.0323, 0.4148], ["In", 0.2364, 0.2355, 0.4065], ["Ga", 0.9839, 0.4882, 0.4138], ["In", 0.2745, 0.7896, 0.4135], ["Ga", 0.5066, 0.9919, 0.4026], ["In", 0.7317, 0.2456, 0.4137], ["Ga", 0.5016, 0.5217, 0.4069], ["In", 0.7488, 0.7235, 0.4053], ["P", 0.1138, 0.3796, 0.3699], ["P", 0.3825, 0.12, 0.3664], ["P", 0.1078, 0.8818, 0.3727], ["P", 0.3796, 0.6417, 0.368], ["P", 0.6007, 0.3704, 0.3698], ["P", 0.8808, 0.1347, 0.371], ["P", 0.6258, 0.8662, 0.3653], ["P", 0.8956, 0.6176, 0.3665], ["Ga", 0.9989, 0.254, 0.3282], ["In", 0.244, 0.9951, 0.3268], ["Ga", 0.0031, 0.7533, 0.3275], ["In", 0.2507, 0.5033, 0.3282], ["Ga", 0.4961, 0.2476, 0.3265], ["In", 0.7562, 0.0038, 0.3274], ["Ga", 0.5006, 0.7506, 0.3255], ["In", 0.7454, 0.4943, 0.3283], ["P", 0.1144, 0.125, 0.2857], ["P", 0.3856, 0.375, 0.2857], ["P", 0.1144, 0.625, 0.2857], ["P", 0.3856, 0.875, 0.2857], ["P", 0.6144, 0.125, 0.2857], ["P", 0.8856, 0.375, 0.2857], ["P", 0.6144, 0.625, 0.2857], ["P", 0.8856, 0.875, 0.2857], ["Ga", 0.0, 0.0, 0.2449], ["In", 0.25, 0.25, 0.2449], ["Ga", 0.0, 0.5, 0.2449], ["In", 0.25, 0.75, 0.2449], ["Ga", 0.5, 0.0, 0.2449], ["In", 0.75, 0.25, 0.2449], ["Ga", 0.5, 0.5, 0.2449], ["In", 0.75, 0.75, 0.2449], ["P", 0.1144, 0.375, 0.204], ["P", 0.3856, 0.125, 0.204], ["P", 0.1144, 0.875, 0.204], ["P", 0.3856, 0.625, 0.204], ["P", 0.6144, 0.375, 0.204], ["P", 0.8856, 0.125, 0.204], ["P", 0.6144, 0.875, 0.204], ["P", 0.8856, 0.625, 0.204], ["Ga", 0.0, 0.25, 0.1632], ["In", 0.25, 0.0, 0.1632], ["Ga", 0.0, 0.75, 0.1632], ["In", 0.25, 0.5, 0.1632], ["Ga", 0.5, 0.25, 0.1632], ["In", 0.75, 0.0, 0.1632], ["Ga", 0.5, 0.75, 0.1632], ["In", 0.75, 0.5, 0.1632], ["P", 0.1144, 0.125, 0.1224], ["P", 0.3856, 0.375, 0.1224], ["P", 0.1144, 0.625, 0.1224], ["P", 0.3856, 0.875, 0.1224], ["P", 0.6144, 0.125, 0.1224], ["P", 0.8856, 0.375, 0.1224], ["P", 0.6144, 0.625, 0.1224], ["P", 0.8856, 0.875, 0.1224], ["Ga", 0.9965, 0.0033, 0.0812], ["In", 0.2446, 0.2542, 0.0826], ["Ga", 0.0044, 0.5018, 0.0809], ["In", 0.2537, 0.7489, 0.0794], ["Ga", 0.4983, 0.9971, 0.0819], ["In", 0.7505, 0.2497, 0.0821], ["Ga", 0.5022, 0.4987, 0.0829], ["In", 0.7534, 0.7496, 0.0805], ["P", 0.1182, 0.3794, 0.0389], ["P", 0.3794, 0.1247, 0.0433], ["P", 0.1227, 0.8918, 0.0412], ["P", 0.3931, 0.614, 0.039], ["P", 0.6163, 0.3762, 0.0423], ["P", 0.8804, 0.1296, 0.0392], ["P", 0.619, 0.8827, 0.0397], ["P", 0.8927, 0.6252, 0.0393], ["Ga", 0.9873, 0.2648, 0.9997], ["In", 0.2236, 0.052, 0.9981], ["Ga", 0.9932, 0.778, 0.0048], ["In", 0.2874, 0.4573, 0.9967], ["Ga", 0.4999, 0.2447, 0.0057], ["In", 0.7399, 0.0209, 0.995], ["Ga", 0.5413, 0.7214, 0.0059], ["In", 0.7621, 0.4833, 0.0009], ["O", 0.6077, 0.0678, 0.797], ["Ca", 0.7395, 0.7585, 0.5282], ["Ca", 0.0389, 0.5199, 0.5179], ["Ca", 0.9525, 0.748, 0.6032], ["O", 0.7505, 0.5228, 0.7189], ["O", 0.8951, 0.7852, 0.7555], ["O", 0.6706, 0.698, 0.8956], ["O", 0.6626, 0.6348, 0.9792], ["Ca", 0.9171, 0.9937, 0.659], ["Ca", 0.2941, 0.4472, 0.4887], ["O", 0.5731, 0.8636, 0.5059], ["O", 0.3981, 0.1876, 0.7933], ["O", 0.6102, 0.7548, 0.7443], ["O", 0.8815, 0.3767, 0.4331], ["Nb", 0.5699, 0.6126, 0.9239], ["Ca", 0.5029, 0.4272, 0.7976], ["O", 0.2057, 0.8154, 0.4667], ["O", 0.4089, 0.0969, 0.5163], ["O", 0.0474, 0.4305, 0.9091], ["O", 0.4251, 0.9944, 0.7424], ["O", 0.4743, 0.8538, 0.8103], ["O", 0.8026, 0.335, 0.8466], ["O", 0.1202, 0.3352, 0.5165], ["O", 0.1653, 0.6674, 0.8853], ["Nb", 0.6602, 0.8914, 0.6234], ["O", 0.9413, 0.8005, 0.665], ["Ca", 0.0317, 0.0467, 0.8356], ["O", 0.2623, 0.1731, 0.5812], ["O", 0.3081, 0.0107, 0.8305], ["Ca", 0.033, 0.9523, 0.9392], ["O", 0.129, 0.6661, 0.774], ["O", 0.1353, 0.0387, 0.8917], ["Ca", 0.5477, 0.6893, 0.4724], ["O", 0.399, 0.1137, 0.9057], ["Nb", 0.5976, 0.7089, 0.7945], ["O", 0.2192, 0.595, 0.5329], ["Ca", 0.6364, 0.1672, 0.7347], ["O", 0.5847, 0.14, 0.9758], ["O", 0.5329, 0.1756, 0.5883], ["O", 0.6376, 0.4586, 0.9261], ["O", 0.9082, 0.6208, 0.9079], ["Nb", 0.2612, 0.701, 0.5712], ["O", 0.3652, 0.8596, 0.8912], ["O", 0.1548, 0.7046, 0.6117], ["O", 0.9294, 0.2923, 0.7539], ["O", 0.6593, 0.1487, 0.8869], ["Ca", 0.5257, 0.2771, 0.9163], ["Ca", 0.9542, 0.2504, 0.4796], ["O", 0.7137, 0.8021, 0.8192], ["O", 0.8992, 0.2951, 0.599], ["O", 0.1614, 0.1851, 0.7569], ["Ca", 0.8728, 0.7458, 0.8534], ["O", 0.6943, 0.2753, 0.471], ["O", 0.0951, 0.1658, 0.9722], ["O", 0.7351, 0.0358, 0.6331], ["O", 0.9108, 0.1374, 0.9153], ["Ca", 0.3311, 0.9846, 0.6045], ["Nb", 0.0508, 0.8072, 0.7713], ["Ca", 0.5015, 0.2243, 0.4738], ["O", 0.781, 0.7665, 0.462], ["O", 0.1471, 0.8827, 0.7349], ["O", 0.2683, 0.9513, 0.9512], ["O", 0.4251, 0.8846, 0.4325], ["Ca", 0.8397, 0.4223, 0.9074], ["Ca", 0.007, 0.7818, 0.464], ["O", 0.0294, 0.8468, 0.8237], ["Nb", 0.2455, 0.2521, 0.797], ["Ca", 0.7992, 0.7732, 0.9406], ["Ca", 0.3016, 0.5793, 0.7533], ["Ca", 0.577, 0.024, 0.5436], ["Ca", 0.0758, 0.2368, 0.5722], ["O", 0.0326, 0.1036, 0.5254], ["O", 0.5707, 0.5412, 0.6561], ["O", 0.9597, 0.8132, 0.5304], ["Ca", 0.3769, 0.5476, 0.6491], ["O", 0.9695, 0.9747, 0.5932], ["O", 0.3194, 0.2773, 0.4565], ["O", 0.4875, 0.7573, 0.9571], ["O", 0.0443, 0.1089, 0.6916], ["O", 0.2039, 0.5603, 0.9566], ["O", 0.4289, 0.5332, 0.4537], ["Ca", 0.7372, 0.4679, 0.4739], ["O", 0.0576, 0.7441, 0.9562], ["O", 0.4056, 0.3366, 0.973], ["O", 0.028, 0.5741, 0.4562], ["O", 0.1579, 0.2263, 0.8417], ["O", 0.1075, 0.1419, 0.439], ["O", 0.5217, 0.925, 0.5984], ["Ca", 0.7867, 0.7237, 0.7041], ["Ca", 0.5015, 0.9693, 0.9431], ["Ca", 0.1618, 0.7832, 0.6759], ["O", 0.9796, 0.0265, 0.7754], ["O", 0.6717, 0.5632, 0.8004], ["O", 0.6305, 0.8244, 0.6703], ["Ca", 0.2907, 0.7449, 0.9412], ["O", 0.647, 0.5882, 0.5195], ["O", 0.6828, 0.4072, 0.5891], ["Nb", 0.2967, 0.0062, 0.8853], ["O", 0.3947, 0.3819, 0.6083], ["Nb", 0.6147, 0.4561, 0.6979], ["O", 0.433, 0.3576, 0.5298], ["O", 0.8122, 0.0803, 0.7245], ["Ca", 0.3396, 0.7091, 0.8483], ["O", 0.7545, 0.7952, 0.5932], ["O", 0.6433, 0.5862, 0.4254], ["O", 0.9282, 0.9752, 0.4561], ["O", 0.5542, 0.3154, 0.8508], ["O", 0.2987, 0.9298, 0.6644], ["O", 0.8701, 0.3949, 0.5208], ["O", 0.4414, 0.6255, 0.8003], ["O", 0.6037, 0.0858, 0.4322], ["O", 0.6412, 0.2956, 0.6845], ["Nb", 0.0749, 0.591, 0.9204], ["Nb", 0.451, 0.0088, 0.7946], ["Ca", 0.4474, 0.8244, 0.7006], ["O", 0.2841, 0.4077, 0.7897], ["Ca", 0.7297, 0.9604, 0.4646], ["O", 0.8855, 0.8999, 0.8939], ["Ca", 0.5337, 0.5142, 0.5652], ["O", 0.8182, 0.0762, 0.8397], ["O", 0.4856, 0.4593, 0.7305], ["O", 0.7036, 0.9646, 0.937], ["Ca", 0.2194, 0.1609, 0.4977], ["Nb", 0.6839, 0.2325, 0.8342], ["O", 0.2864, 0.8553, 0.5559], ["O", 0.9243, 0.5593, 0.578], ["Nb", 0.8364, 0.4223, 0.5724], ["O", 0.6667, 0.2954, 0.7819], ["Ca", 0.2328, 0.0448, 0.7127], ["Ca", 0.6909, 0.2328, 0.6246], ["Nb", 0.7957, 0.0464, 0.8944], ["Ca", 0.0987, 0.2395, 0.9073], ["Nb", 0.9648, 0.1441, 0.7379], ["Ca", 0.3697, 0.9049, 0.4955], ["O", 0.3993, 0.6436, 0.5922], ["O", 0.3174, 0.6685, 0.6955], ["O", 0.781, 0.0023, 0.5307], ["O", 0.8869, 0.8888, 0.985], ["Ca", 0.8098, 0.4331, 0.7771], ["O", 0.4279, 0.605, 0.8989], ["Nb", 0.4024, 0.2622, 0.5732], ["Ca", 0.7884, 0.9517, 0.7835], ["Nb", 0.9394, 0.9746, 0.5413], ["O", 0.88, 0.3648, 0.9736]]}, "structure_after_r2scan": {"lattice_angstrom": [[11.355, 0.0, 0.0], [0.0, 11.355, 0.0], [0.0, 0.0, 34.78]], "sites_fractional": [["Ga", 0.0044, 0.0264, 0.411], ["In", 0.2335, 0.2293, 0.4052], ["Ga", 0.9792, 0.4826, 0.413], ["In", 0.2684, 0.7891, 0.4127], ["Ga", 0.5005, 0.9914, 0.4008], ["In", 0.7279, 0.2346, 0.4109], ["Ga", 0.5016, 0.5135, 0.4055], ["In", 0.7446, 0.7177, 0.4058], ["P", 0.1134, 0.3782, 0.3697], ["P", 0.3806, 0.1202, 0.3643], ["P", 0.1052, 0.878, 0.3709], ["P", 0.3796, 0.6404, 0.3686], ["P", 0.6003, 0.3658, 0.3684], ["P", 0.8799, 0.1329, 0.3682], ["P", 0.6227, 0.8626, 0.3656], ["P", 0.8935, 0.6166, 0.3662], ["Ga", 0.9993, 0.2538, 0.3275], ["In", 0.2423, 0.9929, 0.3263], ["Ga", 0.0008, 0.7506, 0.3269], ["In", 0.2506, 0.5028, 0.3284], ["Ga", 0.4947, 0.2462, 0.3253], ["In", 0.7528, 0.9999, 0.3271], ["Ga", 0.499, 0.7488, 0.3255], ["In", 0.7447, 0.4933, 0.3283], ["P", 0.1144, 0.125, 0.2857], ["P", 0.3856, 0.375, 0.2857], ["P", 0.1144, 0.625, 0.2857], ["P", 0.3856, 0.875, 0.2857], ["P", 0.6144, 0.125, 0.2857], ["P", 0.8856, 0.375, 0.2857], ["P", 0.6144, 0.625, 0.2857], ["P", 0.8856, 0.875, 0.2857], ["Ga", 0.0, 0.0, 0.2449], ["In", 0.25, 0.25, 0.2449], ["Ga", 0.0, 0.5, 0.2449], ["In", 0.25, 0.75, 0.2449], ["Ga", 0.5, 0.0, 0.2449], ["In", 0.75, 0.25, 0.2449], ["Ga", 0.5, 0.5, 0.2449], ["In", 0.75, 0.75, 0.2449], ["P", 0.1144, 0.375, 0.204], ["P", 0.3856, 0.125, 0.204], ["P", 0.1144, 0.875, 0.204], ["P", 0.3856, 0.625, 0.204], ["P", 0.6144, 0.375, 0.204], ["P", 0.8856, 0.125, 0.204], ["P", 0.6144, 0.875, 0.204], ["P", 0.8856, 0.625, 0.204], ["Ga", 0.0, 0.25, 0.1632], ["In", 0.25, 0.0, 0.1632], ["Ga", 0.0, 0.75, 0.1632], ["In", 0.25, 0.5, 0.1632], ["Ga", 0.5, 0.25, 0.1632], ["In", 0.75, 0.0, 0.1632], ["Ga", 0.5, 0.75, 0.1632], ["In", 0.75, 0.5, 0.1632], ["P", 0.1144, 0.125, 0.1224], ["P", 0.3856, 0.375, 0.1224], ["P", 0.1144, 0.625, 0.1224], ["P", 0.3856, 0.875, 0.1224], ["P", 0.6144, 0.125, 0.1224], ["P", 0.8856, 0.375, 0.1224], ["P", 0.6144, 0.625, 0.1224], ["P", 0.8856, 0.875, 0.1224], ["Ga", 0.997, 0.0014, 0.0815], ["In", 0.2442, 0.2552, 0.0833], ["Ga", 0.0041, 0.5014, 0.0801], ["In", 0.2543, 0.7471, 0.0798], ["Ga", 0.5, 0.9964, 0.0828], ["In", 0.7518, 0.2494, 0.0819], ["Ga", 0.5034, 0.4975, 0.0827], ["In", 0.7551, 0.7466, 0.0797], ["P", 0.1203, 0.3771, 0.0383], ["P", 0.3824, 0.1261, 0.0457], ["P", 0.1208, 0.8872, 0.0414], ["P", 0.3933, 0.6125, 0.0389], ["P", 0.6177, 0.3753, 0.0415], ["P", 0.8825, 0.1267, 0.0392], ["P", 0.6175, 0.8823, 0.0395], ["P", 0.8902, 0.6193, 0.0368], ["Ga", 0.9938, 0.2568, 0.9996], ["In", 0.2304, 0.0466, 0.0018], ["Ga", 0.9917, 0.7745, 0.0037], ["In", 0.2909, 0.454, 0.9966], ["Ga", 0.5004, 0.2416, 0.0063], ["In", 0.7393, 0.0186, 0.9954], ["Ga", 0.54, 0.7214, 0.0059], ["In", 0.7567, 0.4759, 0.995], ["O", 0.6084, 0.9879, 0.7713], ["Ca", 0.7362, 0.7423, 0.5263], ["Ca", 0.0408, 0.4997, 0.5153], ["Ca", 0.9465, 0.7322, 0.6003], ["O", 0.7484, 0.4853, 0.7166], ["O", 0.8745, 0.7403, 0.7491], ["O", 0.678, 0.6926, 0.8969], ["O", 0.6672, 0.6449, 0.9806], ["Ca", 0.9142, 0.9652, 0.6656], ["Ca", 0.2996, 0.4251, 0.4892], ["O", 0.5649, 0.8453, 0.5044], ["O", 0.4272, 0.1371, 0.7841], ["O", 0.5875, 0.693, 0.7379], ["O", 0.8797, 0.3672, 0.4309], ["Nb", 0.5791, 0.6096, 0.9271], ["Ca", 0.5018, 0.3866, 0.797], ["O", 0.1996, 0.8099, 0.4664], ["O", 0.4092, 0.0887, 0.5179], ["O", 0.0625, 0.414, 0.9084], ["O", 0.3917, 0.9132, 0.739], ["O", 0.4719, 0.8092, 0.8103], ["O", 0.8223, 0.3495, 0.8435], ["O", 0.1317, 0.3191, 0.5172], ["O", 0.1736, 0.6522, 0.8853], ["Nb", 0.6561, 0.8734, 0.6244], ["O", 0.9317, 0.7675, 0.6624], ["Ca", 0.0343, 0.939, 0.8427], ["O", 0.2642, 0.1409, 0.5807], ["O", 0.3141, 0.9871, 0.8231], ["Ca", 0.0421, 0.9599, 0.9437], ["O", 0.0891, 0.5784, 0.7591], ["O", 0.1496, 0.0047, 0.8912], ["Ca", 0.5411, 0.6668, 0.4737], ["O", 0.4241, 0.095, 0.9018], ["Nb", 0.5832, 0.6641, 0.7894], ["O", 0.2209, 0.5799, 0.5287], ["Ca", 0.6666, 0.142, 0.7347], ["O", 0.583, 0.1351, 0.9761], ["O", 0.5408, 0.1563, 0.5854], ["O", 0.6588, 0.4587, 0.9355], ["O", 0.9117, 0.5995, 0.9088], ["Nb", 0.2606, 0.6766, 0.5695], ["O", 0.3617, 0.8528, 0.8888], ["O", 0.146, 0.6771, 0.6074], ["O", 0.9266, 0.2572, 0.7528], ["O", 0.7208, 0.2018, 0.8992], ["Ca", 0.5371, 0.2694, 0.9196], ["Ca", 0.9291, 0.2243, 0.4766], ["O", 0.7027, 0.7578, 0.8121], ["O", 0.9096, 0.2812, 0.5974], ["O", 0.1617, 0.1262, 0.766], ["Ca", 0.8378, 0.7007, 0.8535], ["O", 0.7078, 0.2545, 0.4698], ["O", 0.1005, 0.1546, 0.9719], ["O", 0.7319, 0.0142, 0.6374], ["O", 0.938, 0.1121, 0.9096], ["Ca", 0.3185, 0.9542, 0.6068], ["Nb", 0.0283, 0.7258, 0.7658], ["Ca", 0.5051, 0.2131, 0.4735], ["O", 0.7812, 0.7612, 0.462], ["O", 0.1238, 0.822, 0.7361], ["O", 0.2852, 0.946, 0.9567], ["O", 0.4096, 0.8956, 0.4311], ["Ca", 0.8495, 0.39, 0.9095], ["Ca", 0.0004, 0.7779, 0.4642], ["O", 0.0085, 0.7589, 0.8186], ["Nb", 0.2745, 0.1883, 0.7999], ["Ca", 0.8197, 0.7659, 0.9389], ["Ca", 0.2918, 0.52, 0.7507], ["Ca", 0.5724, 0.9984, 0.5447], ["Ca", 0.0841, 0.2192, 0.5714], ["O", 0.0253, 0.0884, 0.525], ["O", 0.5622, 0.5096, 0.6561], ["O", 0.9528, 0.808, 0.5304], ["Ca", 0.3691, 0.5021, 0.6454], ["O", 0.9608, 0.9634, 0.5956], ["O", 0.3206, 0.2579, 0.4555], ["O", 0.4832, 0.7454, 0.9559], ["O", 0.0505, 0.07, 0.6983], ["O", 0.2002, 0.5614, 0.9587], ["O", 0.4293, 0.5125, 0.4523], ["Ca", 0.7401, 0.4532, 0.4722], ["O", 0.0505, 0.7439, 0.9537], ["O", 0.4074, 0.3314, 0.9725], ["O", 0.0147, 0.5695, 0.4561], ["O", 0.2346, 0.1875, 0.8524], ["O", 0.1028, 0.1338, 0.4361], ["O", 0.5153, 0.9106, 0.6012], ["Ca", 0.7728, 0.6819, 0.6979], ["Ca", 0.492, 0.9613, 0.9462], ["Ca", 0.1477, 0.7297, 0.6739], ["O", 0.9617, 0.0079, 0.7896], ["O", 0.6614, 0.5216, 0.7975], ["O", 0.6243, 0.7915, 0.6683], ["Ca", 0.2813, 0.749, 0.9418], ["O", 0.646, 0.5689, 0.5184], ["O", 0.6881, 0.3857, 0.588], ["Nb", 0.3102, 0.0035, 0.878], ["O", 0.3903, 0.3491, 0.6031], ["Nb", 0.6088, 0.4225, 0.6975], ["O", 0.4416, 0.3352, 0.5271], ["O", 0.8317, 0.0362, 0.7263], ["Ca", 0.3549, 0.682, 0.8511], ["O", 0.7475, 0.7864, 0.5904], ["O", 0.6421, 0.5782, 0.4252], ["O", 0.9176, 0.9752, 0.4518], ["O", 0.5601, 0.2991, 0.8537], ["O", 0.2788, 0.8779, 0.6632], ["O", 0.8717, 0.375, 0.5191], ["O", 0.4276, 0.5835, 0.7988], ["O", 0.6017, 0.0812, 0.43], ["O", 0.6419, 0.2653, 0.6829], ["Nb", 0.0794, 0.5756, 0.9197], ["Nb", 0.4553, 0.9542, 0.7849], ["Ca", 0.4358, 0.766, 0.6952], ["O", 0.2948, 0.3441, 0.7882], ["Ca", 0.7236, 0.9539, 0.4638], ["O", 0.8801, 0.8904, 0.8849], ["Ca", 0.5347, 0.485, 0.5644], ["O", 0.7563, 0.0683, 0.8414], ["O", 0.4815, 0.4172, 0.7306], ["O", 0.7064, 0.9677, 0.935], ["Ca", 0.2091, 0.1455, 0.4938], ["Nb", 0.7046, 0.2385, 0.8395], ["O", 0.2918, 0.8312, 0.5554], ["O", 0.9208, 0.5454, 0.5747], ["Nb", 0.8406, 0.4036, 0.5707], ["O", 0.6793, 0.2634, 0.7856], ["Ca", 0.221, 0.9838, 0.7148], ["Ca", 0.6946, 0.2095, 0.6231], ["Nb", 0.7975, 0.0439, 0.8954], ["Ca", 0.1169, 0.2205, 0.9058], ["Nb", 0.9761, 0.1073, 0.7459], ["Ca", 0.3646, 0.894, 0.4952], ["O", 0.3947, 0.612, 0.591], ["O", 0.3025, 0.6132, 0.6928], ["O", 0.7729, 0.9951, 0.5307], ["O", 0.8876, 0.8903, 0.9836], ["Ca", 0.8207, 0.4119, 0.7752], ["O", 0.447, 0.5798, 0.899], ["Nb", 0.4045, 0.2276, 0.5679], ["Ca", 0.7871, 0.9098, 0.7805], ["Nb", 0.9297, 0.966, 0.544], ["O", 0.8863, 0.3528, 0.9734]]}, "definitions": "The barrier for holes is the channel's valence edge less the insulator's, and that for electrons is the insulator's conduction edge less the channel's. By our own rule, the glass's valence edge passes over one filled level for every 20 anions, which in oxides usually puts it 0.2 to 0.7 eV under the highest, and with nitrogen can put it further. Its conduction edge passes over up to as many empty levels that are spread over fewer than ten atoms.", "run_times": ["r²SCAN and HSE06 on the channel's crystal in our DFT code (8 atoms): 85 s on 16 vCPUs (Intel Xeon).", "melt, quench and vibrations of the glass with PET-MAD, 6 runs (98 atoms): 1,419 to 2,240 s each on 4 vCPUs (AMD EPYC).", "r²SCAN relaxation of the glass in our DFT code, 6 runs (98 atoms): 132 to 799 s each on 16 vCPUs (AMD EPYC, Intel Xeon).", "levels of the glass in our DFT code, once with HSE06 and twice with dielectric-dependent PBE0, 6 runs (98 atoms): 258 to 812 s each on 16 vCPUs (AMD EPYC, Intel Xeon).", "melt and quench of the insulator on the channel with PET-MAD, 10 runs (232 atoms): 438 to 1,785 s each on 16 vCPUs (AMD EPYC, Intel Xeon).", "r²SCAN relaxation of the stack in our DFT code, 10 runs (232 atoms): 177 to 424 s each on 16 vCPUs (AMD EPYC, Intel Xeon)."]}